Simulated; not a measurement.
{"formula": "Zn8TeSe7", "space_group": "F-43m", "property": "point defect", "of": {"defect": "Te on Zn's site", "site": ["Zn", "16e", 0.6247, 0.6247, 0.6247]}, "method": {"name": "HSE06 supercell at one k-point, with the atoms relaxed from where r²SCAN left them after a search in PBEsol, and corrected for its size, with r²SCAN's changes of energy in a larger supercell of 128 atoms", "program": "VASP 6.6.1, with our DFT code for the band gap and the permittivities, and pydefect 0.10.1 for the correction", "known_error": "This sort of defect wasn't checked systematically, but donors' levels deeper than 0.1 eV were 0.3 eV from measured ones on average, and anion vacancies' 0.5 eV; those tests had no larger supercell and no relaxation in the hybrid."}, "notes": ["Only the nearest neighbours are listed, so longer bonds may be left out. An element's sites are numbered in the order in which the structure lists them.", "The remaining notes are on the crystal's structure and ground state.", "The gap in r²SCAN is typically 20 to 30% too narrow, by our tests.", "With spin–orbit coupling a gap in r²SCAN is usually too narrow, so it needn't be nearer the real one than the gap without."], "caution": "Some of these results are doubtful; see the notes after them.", "values": {"host_band_gap_eV": 2.07, "stable_charges": [2, 1, 0, -1], "further_charges_may_be_stable": true, "transition_levels": [{"charges": "+2/+1", "above_valence_band_eV": 0.21, "below_conduction_band_eV": 1.86}, {"charges": "+1/0", "above_valence_band_eV": 0.61, "below_conduction_band_eV": 1.47}, {"charges": "0/-1", "above_valence_band_eV": 1.82, "below_conduction_band_eV": 0.25}], "capture_of_a_carrier": {"charge_before": 1, "captures": "electron", "zero_phonon_line_eV": 1.47, "relaxation_energy_eV": 0.42, "mean_phonon_energy_meV": 20, "huang_rhys_factor": null, "classical_barrier_to_nonradiative_capture_eV": 0.65, "emission_peak_if_radiative_eV": 1.05, "emission_width_at_300_K_eV": 0.36}}, "structure": {"cell": {"a": 11.449}, "sites": [["Zn", "16e", 0.1299, 0.1299, 0.1299], ["Zn", "16e", 0.6247, 0.6247, 0.6247], ["Te", "4a", 0, 0, 0], ["Se", "4b", 0.5, 0.5, 0.5], ["Se", "24g", 0.5005, 0.25, 0.25]], "relaxed_in": "r²SCAN", "starting_structure": "an ordered model of a disordered alloy, made by putting other elements into a structure from the Materials Project or the Crystallography Open Database and relaxing it with the learned potential PET-OMat"}, "ground_state": {"method": "r²SCAN", "program": "our DFT code", "energy_above_hull_meV_per_atom": 13, "magnetic_order": "none"}, "notes_on_the_results": {"notes": ["Charges from +4 to −2 were calculated, in a supercell of 64 atoms whose images lie 11.4 Å apart. There, at one mean-value k-point, away from Γ, VASP relaxed 52 defect structures with PBEsol, and then, with r²SCAN, the best at each charge that the defect held. A relaxation stops, often at its first step in the second functional, once it is predicted to gain under 4 meV more in the first or 8 meV in the second, and that gain is counted. One that runs out of steps may have up to 50 meV left. The size correction (after Kumagai and Oba) uses a static permittivity of 9.7. Each of two sites of Zn had its own search through the charges. The numbers here are for the site Zn2, on which the defect costs least in r²SCAN, to within 0.05 eV, at a charge of 0.", "VASP then relaxed the perfect cell and five of the defect's structures in HSE06, on the same lattice. The perfect cell's atoms moved by up to 0.02 Å, which gained 0.01 eV, and the defect's structures were given the same moves beforehand. The valence-band top is the perfect cell's highest level, moved by r²SCAN's step from its k-point to the true top. The gap of 2.07 eV is HSE06's by our DFT code on r²SCAN's structure, less the 0.05 eV by which relaxing narrowed it at the cell's k-point. These values leave out spin–orbit coupling, which narrows the ground state's gap by 0.16 eV.", "With r²SCAN, VASP also relaxed the states that are stable or nearly so in a larger supercell, of 128 atoms whose images lie 16.2 Å apart, and corrected them likewise. That changed their energies by +0.03 eV at +2, +0.07 eV at +1, −0.01 eV at 0, +0.15 eV at −1 and +0.38 eV at −2. HSE06 wasn't run in that cell, and its energies at those charges are given the same changes. A still larger cell might move a level by up to as much again, either way.", "As the Fermi level rises through the gap, the defect's charge seems to go from +2 to +1, then 0, then −1. (+2/+1) lies 0.21 eV above the valence-band top and 1.86 eV below the conduction-band bottom. (+1/0) lies 0.61 eV above the valence-band top and 1.47 eV below the conduction-band bottom. (0/−1) lies 1.82 eV above the valence-band top and 0.25 eV below the conduction-band bottom.", "Counting from the valence-band top, the study from r²SCAN's energies, in HSE06's gap of 2.12 eV on r²SCAN's structure, has (+2/+1) at 0.21 eV; (+1/0) at 0.65 eV; (0/−1) at 1.79 eV; (−1/−2) at 2.10 eV.", "At a charge of +2, it has 4 Se at 2.62 to 2.73 Å, where Zn had 4 Se at 2.47 Å. At a charge of +1, with one unpaired electron and 83% of the atoms' spin on one Te and one Se, it has 4 Se at 2.70 to 3.14 Å, where Zn had 4 Se at 2.47 Å, and lies 0.7 Å off the site. At a charge of 0, it has 3 Se at 2.67 to 2.72 Å, where Zn had 4 Se at 2.47 Å, and lies 0.9 Å off the site. At a charge of −1, with one unpaired electron and 63% of the atoms' spin on one Te, it has 3 Se at 2.69 to 3.16 Å, where Zn had 4 Se at 2.47 Å, and lies 1.2 Å off the site.", "At a charge of −2 it can rearrange, but the best such structure that was found misses being stable by 0.02 eV where it comes nearest: it has 2 Se at 2.66 to 2.84 Å and 2 Zn at 2.71 Å, where Zn had 4 Se at 2.47 Å, and lies 1.5 Å off the site, and one Se atom has moved 1.3 Å away from the defect's site.", "The defect's own relaxation in HSE06 gained 0.07 eV at +2, 0.05 eV at +1, 0.04 eV at 0, 0.05 eV at −1 and 0.04 eV at −2.", "At a charge of +1 the defect can capture an electron from the conduction-band bottom, which frees 1.47 eV. The atoms then move, by 14.8 amu^½ Å in mass-weighted distance, and give 0.42 eV to phonons, so the emission peaks at 1.05 eV. Of that relaxation, 0.08 eV is the correction for the cell's size, mostly for the ions' polarisation beyond it. The motion and its forces are only those within the cell. By the forces that set off that motion, the phonons' mean energy is 20 meV, and so the Huang–Rhys factor is 21. That makes the band 0.22 eV wide at half its height in the cold, and 0.36 eV at 300 K. The two states' parabolas cross 0.65 eV up, which is the classical barrier to capture without light. Any error in HSE06's gap passes into these energies. Stiff modes rule the phonons' mean energy, and far softer ones the atoms' motion, so that Huang–Rhys factor can't be trusted. In our one test, HSE06 put the emission of C in GaN 0.6 eV too low.", "That near the valence-band top, and at so high a charge, (+2/+1) may not lie in the gap at all, given the error of the correction for the cell's size.", "The levels on the other site are only for information, and are from r²SCAN's energies in the first supercell, counted from HSE06's valence-band top. On Zn1 it costs 0.09 eV more in mid-gap, and has (+2/+1) at 0.44 eV; (+1/0) at 0.83 eV; (0/−1) at 1.74 eV; (−1/−2) at 1.84 eV.", "The study in r²SCAN has these doubts, which the hybrid hasn't tested. A separate search, for the crystal's doping limits, found this defect lower in the first supercell, with a formation energy at the valence-band top of 1.11 eV at a charge of +2, though perhaps on another site. So a stable charge or a level may be missing or wrong here."]}, "run_times": {"this_property": ["Our DFT code, r²SCAN single point (16 atoms, 3×3×3 k-mesh): 9 s on 4 vCPUs (Intel Xeon 6975P-C).", "Our DFT code, HSE06 single point with band energies (16 atoms, 3×3×3 k-mesh, bands at 1 k-point): 46 s on 16 vCPUs (AMD EPYC).", "Our DFT code, r²SCAN single point with band energies (16 atoms, 4×4×4 k-mesh, bands at 4 k-points): 11 s on 4 vCPUs (AMD EPYC).", "Our DFT code, r²SCAN DFPT Γ-point phonons, permittivity and Born charges with their ground state (16 atoms, 4×4×4 k-mesh, 4×4×4 k-mesh for the density and further k-points of its own for the field's response): 81 s on 16 vCPUs (AMD EPYC).", "pydefect, finite-size charge corrections, 57 runs: 1 to 3 s each on 4 vCPUs, summing to 2.1 min.", "Its runs, timed or not, include those on the perfect crystal, and the semilocal search for the defect's structures."]}}